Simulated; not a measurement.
{"formula": "Ba3MoO6", "space_group": "P2_1/c", "property": "Bader charges", "method": {"name": "r²SCAN, with Bader's analysis of the density", "program": "our DFT code", "known_error": "In our tests on over 100 crystals, our DFT code's and VASP's mean charges of an element differed by 0.01 e in the median, and by about 0.3 e at most, in perchlorates, where our DFT code's match a calculation with all the electrons."}, "notes": ["A Bader charge is not an oxidation state: in a salt it's usually smaller, and in an alloy it also counts how the atoms share the space.", "Our own script averages the atoms' charges, and gives any maximum of the density on a bond between two like atoms of a non-metal or metalloid to those atoms.", "The remaining notes are on the crystal's structure and ground state.", "The gap in r²SCAN is typically 20 to 30% too narrow, by our tests."], "structure": {"cell": {"a": 6.138, "b": 6.291, "c": 10.621, "beta": 124.56}, "sites": [["Ba", "2a", 0, 0, 0], ["Ba", "4e", 0.259, 0.0399, 0.7477], ["Mo", "2d", 0.5, 0, 0.5], ["O", "4e", 0.2007, 0.0384, 0.2911], ["O", "4e", 0.2896, 0.6749, 0.0413], ["O", "4e", 0.3901, 0.251, 0.0583]], "relaxed_in": "r²SCAN", "starting_structure": "a calculated one from the Alexandria database"}, "values": {"mean_charges_e": {"Ba": 1.58, "Mo": 2.88, "O": -1.27}, "mean_basin_volumes_Å3": {"Ba": 23.7, "Mo": 8.5, "O": 14.9}}, "ground_state": {"method": "r²SCAN", "program": "our DFT code", "energy_above_hull_meV_per_atom": 23, "magnetic_order": "none"}, "run_times": {"this_property": ["Our DFT code, r²SCAN single point with Bader charges (20 atoms, 120 k-points): 13 s on 16 vCPUs (AMD EPYC)."]}}